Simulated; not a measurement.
{"material": "amorphous Nb₀.₆Zr₀.₄O₁.₆₇N₀.₄₂ on 4H-SiC", "family": "amorphous insulators on GaN and silicon carbide", "design": {"channel": "4H-SiC", "host": "Nb", "guest": "Zr", "share": 0.4, "nitrogen": 0.2}, "what": "band alignment of amorphous Nb₀.₆Zr₀.₄O₁.₆₇N₀.₄₂ on 4H-SiC(0001)", "method": "The line-up is the mean of 10 stacks in r²SCAN, and the insulator's edges are the median of 6 vibrating cells in dielectric-dependent PBE0. All were quenched with the learned potential PET-MAD. The channel's edges are HSE06's, with spin–orbit coupling. The code is our DFT code, but for the channel's lattice and spin–orbit shift and the permittivity, which are VASP's. The interfaces are abrupt, with no interlayer. A stack has a gap if r²SCAN gives it over 0.3 eV at its one k-point. The others are averaged in, and the barriers are unsound if they are the majority. The optical permittivity is from r²SCAN in VASP.", "check_against_measurements": {"summary": "Barriers for holes were compared with 18 photoemission values from three groups, mostly of simple oxides on GaN. A change of insulator within one group's values was 0.63 eV off, against 1.03 eV for predicting no change, but among the metal oxides alone it was hardly better than predicting no change. Barriers for electrons failed the same check (1.6 eV off, no better than no change), and oxynitrides, the interface's own dipole and the other properties are unchecked.", "properties": {"barrier for holes": {"bar": "missed, with an error in a change of 0.63 eV, where 0.5 was allowed and predicting no change gives 1.03", "least_change_taken_as_resolved": "0.65 eV"}}, "failed": {"barrier for electrons": "an error in a change of 1.63 eV, against a bar of 0.50 and 1.60 for predicting no change"}}, "known_limit": "Against 12 measured cases on GaN and SiC, ten of this method's conduction edges were within about 0.8 eV, as often high as low. MgO's was about 3 eV too low, and that of an oxide of Al and Ti 1.5 eV too high. So a change in the barrier for electrons between insulators was no better than predicting none.", "caveats": ["By our own rule, a cell is partly crystallised if its cations' strongest Bragg peak is over half a perfect crystal's. Glassy ones have 0.15 to 0.4 of it, and some lie between.", "The hybrid's gaps of these glasses can miss those of real films by about 2 eV either way. Silica's is 9.9 eV against a measured 8.9 (Afanas'ev and Stesmans, 2000), and MgO's barriers on GaN are 2.3 eV for holes and 0.1 for electrons, against a measured 1.2 and 2.8 (Supardan and colleagues, 2019)."], "percent_of_stacks_with_a_gap": 100.0, "channel_gap_ev": 3.137, "values": {"electron_barrier_ev": -0.638, "hole_barrier_ev": 1.326, "insulator_gap_ev": 3.825}, "standard_errors_of_sampling": {"electron_barrier_ev": 0.129, "hole_barrier_ev": 0.098, "insulator_gap_ev": 0.16}, "partly_crystallised_but_counted_with_the_rest": {"stacks": "0 of 10", "cells_of_the_glass": "0 of 6"}, "definitions": "The barrier for holes is the channel's valence edge less the insulator's, and that for electrons is the insulator's conduction edge less the channel's. By our own rule, the glass's valence edge passes over one filled level for every 20 anions, which in oxides usually puts it 0.2 to 0.7 eV under the highest, and with nitrogen can put it further. Its conduction edge passes over up to as many empty levels that are spread over fewer than ten atoms.", "run_times": ["r²SCAN and HSE06 on the channel's crystal in our DFT code (8 atoms): 8 s on 16 vCPUs (Intel Xeon).", "melt, quench and vibrations of the glass with PET-MAD, 6 runs (102 atoms): 4,141 to 4,294 s each on 4 vCPUs (AMD EPYC).", "r²SCAN relaxation of the glass in our DFT code, 6 runs (102 atoms): 240 to 1,020 s each on 16 vCPUs (Intel Xeon).", "levels of the glass in our DFT code, once with HSE06 and twice with dielectric-dependent PBE0, 6 runs (102 atoms): 253 to 1,214 s each on 16 vCPUs (AMD EPYC, Intel Xeon).", "melt and quench of the insulator on the channel with PET-MAD, 10 runs (272 atoms): 1,066 to 2,393 s each on 16 vCPUs (AMD EPYC, Intel Xeon).", "r²SCAN relaxation of the stack in our DFT code, 10 runs (368 atoms): 177 to 637 s each on 16 vCPUs (AMD EPYC, Intel Xeon)."]}